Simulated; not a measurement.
{"formula": "PbLa3I3", "space_group": "I4_132", "property": "surface energy and work function", "of": {"face": "(1 0 0)", "termination": "LaI, with PbLaI at 0.10 Å beneath it as cut"}, "method": {"name": "r²SCAN+rVV10 on a slab", "program": "dft", "known_error": "In our r²SCAN tests, work functions were 0.2 eV too low on average and up to 0.7 (37 faces of 16 crystals), and five elements' mean surface energies within 21% of measurement; compounds' are untested."}, "notes": ["The surface stress is rough: in our test on one face of a metal, it went from 0.8 to 1.9 N/m with the mesh and the thickness.", "The cut breaks 4.8 La–I (3.33 to 3.35 Å) and 2.4 Pb–La (3.15 Å) bonds per nm², for the two new faces together.", "The slab is bare and stoichiometric. A learned potential (PET-OMat) chose its cut and starting positions, from which r²SCAN+rVV10 relaxed it. A reconstruction may have been missed, and no other thickness was tried.", "The values leave out spin–orbit coupling."], "values": {"surface_energy_J_per_m2": 0.48, "work_function_eV": 3.02, "tensile_surface_stress_averaged_over_directions_N_per_m": 0.4, "outer_atoms_move_out_from_slab_middle_A": {"I": 0.02, "La": -0.32}}, "structure": {"cell": {"a": 12.936}, "sites": [["Pb", "8a", 0.125, 0.125, 0.125], ["La", "24g", 0.125, 0.1184, 0.3684], ["I", "24h", 0.125, 0.3832, 0.8668]], "relaxed_in": "r²SCAN+rVV10", "starting_structure": "a measured one from the Crystallography Open Database", "slab": {"atoms": 56, "thickness_A": 12.9, "surface_cell": {"a": 12.94, "b": 12.94, "gamma": 90.0}}}, "ground_state": {"method": "r²SCAN+rVV10", "program": "dft", "energy_above_hull_meV_per_atom": 0, "magnetic_order": "none"}, "run_times": {"this_property": ["The learned potential PET-OMat, first guess at the structure, which DFT may not use (28 atoms): 8 s on 4 vCPUs (Intel Xeon).", "The learned potential PET-OMat, screening and relaxations of candidate slabs, 3 runs (at most 112 atoms): from 89 s (1 face) to 3.4 min (8 faces) on 16 vCPUs, summing to 6.7 min.", "r²SCAN+rVV10 relaxation in a fixed cell, 4 runs (56 atoms, cell with vacuum): from 69 s (9 k-points, 5 steps) to 3.5 min (8 k-points, 5 steps) on 16 vCPUs (AMD EPYC), summing to 9.7 min.", "r²SCAN+rVV10 single point, 7 runs: from 79 s (56 atoms, 25 k-points, cell with vacuum) to 4.7 min (56 atoms, 15 k-points, cell with vacuum) on 16 vCPUs, summing to 18 min.", "Together these used 9.1 vCPU-hours.", "These runs were for 4 cuts of its faces together."]}}